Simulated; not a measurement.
{"formula": "PbClF", "space_group": "P4/nmm", "property": "electric field gradients and quadrupole couplings", "method": {"name": "r²SCAN", "program": "dft", "known_error": "In our tests on 74 crystals, 83 quadrupole couplings of various elements lay typically 10% from the measured ones, and within 25% four times in five, though small ones can be far off."}, "notes": ["The gradients are for atoms at rest. Vzz is the tensor's principal value of largest size. A coupling is the size of eQVzz/h, for the isotope's tabulated quadrupole moment Q (Stone, IAEA, INDC(NDS)-0833, 2021).", "Spin–orbit coupling is left out, which can move the gradients at and beside Pb. In our tests it moved some heavy elements' by next to nothing, and Bi's in Bi₂Se₃ by over half.", "We haven't compared a gradient at Pb with measurement, so the known error doesn't cover it.", "The remaining notes are on the crystal's structure and ground state.", "Without spin–orbit coupling, the gap in r²SCAN of a halide of Tl or Pb is typically about 10% too narrow.", "With spin–orbit coupling a gap in r²SCAN is usually too narrow, so it needn't be nearer the real one than the gap without."], "values": {"sites": {"Pb": {"Vzz_1e21_V_per_m2": 3.64, "asymmetry": 0.0}, "Cl": {"Vzz_1e21_V_per_m2": -2.95, "asymmetry": 0.0, "Vzz_axis": "along c (towards a neighbouring Pb)", "isotope": "35Cl", "quadrupole_coupling_size_MHz": 5.83, "highest_NQR_line_MHz": 2.92}, "F": {"Vzz_1e21_V_per_m2": 0.26, "asymmetry": 0.0}}}, "structure": {"origin_choice": 2, "cell": {"a": 4.108, "c": 7.262}, "sites": [["Pb", "2c", 0.25, 0.25, 0.2043], ["Cl", "2c", 0.25, 0.25, 0.6502], ["F", "2a", 0.75, 0.25, 0]], "relaxed_in": "r²SCAN", "starting_structure": "a measured one from the Crystallography Open Database"}, "ground_state": {"method": "r²SCAN", "program": "dft", "energy_above_hull_meV_per_atom": 0, "magnetic_order": "none"}, "notes_on_the_results": {"notes": ["By Löwdin's projections, Cl's p orbital along the axis of Vzz holds 1.87 electrons, and the two across it 1.82 each on average. These counts move charge from anions to cations, so they compare only between sites with like neighbours, and to about 0.03 electron. In our tests an imbalance of under 0.2 electron followed the gradient poorly."]}, "run_times": {"this_property": ["r²SCAN single point with electric field gradients (6 atoms, 294 k-points): 6 s on 4 vCPUs (Intel Xeon).", "r²SCAN single point (6 atoms, 294 k-points): 6 s on 4 vCPUs (AMD EPYC).", "Together these used 48 vCPU-seconds."]}}